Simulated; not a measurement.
{"formula": "NaPrO2", "space_group": "I4_1/amd", "property": "point defect", "of": {"defect": "interstitial Pr"}, "method": {"name": "HSE06 supercell at one k-point, with the atoms held where r²SCAN left them after a search in PBEsol, and corrected for its size, with the 4f electrons of Pr held in the core, as many as Pr³⁺ has", "program": "VASP 6.6.1, with our DFT code for the band gap and the permittivities, and pydefect 0.10.1 for the correction", "known_error": "This sort of defect wasn't checked systematically, but donors' levels deeper than 0.1 eV were 0.3 eV from measured ones on average, and anion vacancies' 0.5 eV; any level at which the 4f shell of Pr gains or loses an electron is missing, and so is any charge that needs one."}, "notes": ["Charges from +3 to +1 were calculated, in a supercell of 64 atoms whose images lie 9.6 Å apart. There, at one mean-value k-point, away from Γ, VASP relaxed nine defect structures with PBEsol, and then, with r²SCAN, the best at each charge that the defect held. A relaxation stops, often at its first step in the second functional, once it is predicted to gain under 4 meV more in the first or 8 meV in the second, and that gain is counted. One that runs out of steps may have up to 50 meV left. The size correction (after Kumagai and Oba) uses a static permittivity of 14 to 27 by axis.", "The remaining notes are on the crystal's structure and ground state.", "Pr is calculated as trivalent, with its 4f electrons held in the core, so their moment and levels are left out. Its PAW file is pslibrary's, regenerated with an added f projector that was set by agreement with VASP.", "Pr's filled 4f level can really lie above the anions' bands, and narrow the gap greatly.", "The gap in r²SCAN is usually too narrow, unless a real 4f level lies inside it."], "caution": "Some of these results are doubtful; see the notes after them.", "values": {"host_band_gap_eV": 4.74, "stable_charges": null, "transition_levels": [{"charges": "+3/+2", "above_valence_band_eV": null, "below_conduction_band_eV": null}, {"charges": "+2/+1", "above_valence_band_eV": null, "below_conduction_band_eV": null}, {"charges": "+1/0", "above_valence_band_eV": null, "below_conduction_band_eV": null}]}, "structure": {"origin_choice": 2, "cell": {"a": 4.784, "c": 11.135}, "sites": [["Na", "4a", 0, 0.75, 0.125], ["Pr", "4b", 0, 0.25, 0.375], ["O", "8e", 0, 0.25, 0.156]], "relaxed_in": "r²SCAN", "starting_structure": "a calculated one from the Materials Project"}, "ground_state": {"method": "r²SCAN", "program": "our DFT code", "energy_above_hull_meV_per_atom": 0, "magnetic_order_without_4f_moments": "none"}, "notes_on_the_results": {"notes": ["VASP then ran HSE06 on three of the defect's structures and on the perfect cell, with the atoms held. Those are the states that were stable in r²SCAN or might become so, and the hybrid hasn't tested any other charge. The valence-band top is the perfect cell's highest level, moved by r²SCAN's step from its k-point to the true top, and the gap of 4.7 eV is HSE06's by our DFT code. The 4f electrons of Pr are held in the core, so any band edge, level or trapping that they would bring is left out.", "As the Fermi level rises through the gap, the defect's charge seems to go from +3 to +2, then +1, then 0. (+3/+2) isn't settled: at a charge of +2, the study in r²SCAN, with self-interaction taken out, traps its electron, and the hybrid binds it less than that study does, and by under 0.6 eV if at all, on a structure from that study. Whatever that state's energy, the charges +3 and +1 cross 4.46 eV above the valence-band top and 0.28 eV below the conduction-band bottom. (+2/+1) isn't settled: at a charge of +2, the study in r²SCAN, with self-interaction taken out, traps its electron, and the hybrid binds it less than that study does, and by under 0.6 eV if at all, on a structure from that study. The charge of +1 may not be stable at all, since the state at a charge of +2 may lie lower. (+1/0) is shallow: no supercell had that charge, and a hydrogen-like model with a calculated band mass of 0.41 free-electron masses binds it by roughly 0.019 eV. No negative state was found to be stable in the gap.", "Counting from the valence-band top, the study from r²SCAN's energies, in the same gap, has (+3/+2) at 3.68 eV; (+2/+1) not settled; (+1/0) not settled. That study's energy at a charge of +2 isn't plain r²SCAN's, whose self-interaction tends to spread a carrier. The trapped electron's energy is taken from its orbital, as calculated in the same structure without that carrier. Not all of that study's levels are settled.", "At a charge of +3, it has 5 O at 2.35 to 2.39 Å, and one Na atom has moved 3.2 Å away from it. At a charge of +1, it has 5 O at 2.44 to 2.55 Å, and one Na atom has moved 3.3 Å away from it.", "With self-interaction taken out, the study in r²SCAN traps an electron 1.06 eV from the conduction-band bottom, at a charge of +2. Methods can differ by half an eV or more on such a carrier, even on one structure.", "No run was made at a charge of 0, so a deeper state there isn't ruled out. No run was made at a negative charge, since the search stops where PBEsol shows no level of the defect's own for more electrons, so such a state isn't ruled out.", "These further numbers aren't settled. A state at a charge of +2 isn't counted, since a carrier is bound less than in r²SCAN with its self-interaction taken out. If it is counted, then by HSE06's own states, at +3, +2 and +1, (+3/+2) lies 0.47 eV below the conduction-band bottom, and (+2/+1) lies 0.09 eV below the conduction-band bottom.", "Only its likeliest places were calculated, so a lower one may have been missed. At a charge of +3 and +1 it has pushed one Na so far that it may have taken that atom's site, and left that atom as the interstitial. The two may then cost less apart. Only the nearest neighbours are listed, so longer bonds may be left out.", "HSE06 often makes so wide a gap too narrow, by a few tenths of an eV or, in the widest, by over 2 eV, so levels may lie further from one edge or both than is given, and one just inside the true gap may be missed.", "The remaining notes are on the crystal's structure and ground state.", "Learned potentials relaxed some other structures of this formula and put them higher, and DFT didn't calculate them, so one may still be lower."]}, "run_times": {"this_property": ["Our DFT code, r²SCAN single point (8 atoms, 75 k-points): 6 s on 4 vCPUs (Intel Xeon).", "Our DFT code, HSE06 single point with band energies (8 atoms, 75 k-points, bands at 2 k-points): 24 s on 16 vCPUs (AMD EPYC).", "Our DFT code, r²SCAN single point with band energies (8 atoms, 147 k-points, bands at 4 k-points): 8 s on 4 vCPUs (Intel Xeon).", "Our DFT code, r²SCAN DFPT Γ-point phonons, permittivity and Born charges with their ground state (8 atoms, 75 k-points, 144-point k-mesh for the field's response in a reduced basis, 384-point k-mesh for the sum of the electric susceptibility): 3.3 min on 4 vCPUs (AMD EPYC).", "pydefect, finite-size charge corrections, 21 runs: 2 to 7 s each on 4 vCPUs, summing to 59 s.", "Its runs, timed or not, include those on the perfect crystal, and the semilocal search for the defect's structures."]}}